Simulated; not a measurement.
{"formula": "Nb2Si2O8(SO4)", "space_group": "Cc", "property": "Bader charges", "method": {"name": "r²SCAN, with Bader's analysis of the density", "program": "our DFT code", "known_error": "In our tests on over 100 crystals, our DFT code's and VASP's mean charges of an element differed by 0.01 e in the median, and by about 0.3 e at most, in perchlorates, where our DFT code's match a calculation with all the electrons."}, "notes": ["Sites are numbered by element in the order of the structure's list, and are given only where an element's atoms differ by 0.05 e or more.", "A Bader charge is not an oxidation state: in a salt it's usually smaller, and in an alloy it also counts how the atoms share the space.", "Our own script averages the atoms' charges, and gives any maximum of the density on a bond between two like atoms of a non-metal or metalloid to those atoms.", "The remaining notes are on the crystal's structure and ground state.", "In a wide-gap oxide of Ti, V, Nb, Ta, Mo or W, the gap in r²SCAN is typically 0 to 15% below the measured edge of absorption, by our tests."], "values": {"mean_charges_e": {"Nb": 3.0, "Si": 3.34, "S": 4.17, "O": -1.4}, "charges_of_unlike_sites_e": {"O1": -1.36, "O2": -1.38, "O3": -1.41, "O4": -1.42, "O5": -1.45, "O6": -1.42, "O7": -1.41, "O8": -1.39, "O9": -1.41, "O10": -1.37, "O11": -1.4, "O12": -1.42}, "mean_basin_volumes_Å3": {"Nb": 9.0, "Si": 2.8, "S": 3.4, "O": 16.8}}, "structure": {"cell": {"a": 15.338, "b": 8.8, "c": 9.1, "beta": 125.23}, "sites": [["Nb", "4a", 0, 0.233, 0], ["Nb", "4a", 0.2248, 0.2521, 0.6648], ["Si", "4a", 0.1117, 0.0326, 0.8315], ["Si", "4a", 0.2487, 0.3897, 0.3346], ["S", "4a", 0.4676, 0.1054, 0.8338], ["O", "4a", 0.0338, 0.1399, 0.8559], ["O", "4a", 0.031, 0.0678, 0.1514], ["O", "4a", 0.0646, 0.3324, 0.4955], ["O", "4a", 0.1374, 0.3239, 0.1627], ["O", "4a", 0.1803, 0.0788, 0.5012], ["O", "4a", 0.1839, 0.1389, 0.7979], ["O", "4a", 0.2534, 0.3614, 0.5148], ["O", "4a", 0.2533, 0.4292, 0.8053], ["O", "4a", 0.3495, 0.3054, 0.3564], ["O", "4a", 0.3775, 0.18, 0.8263], ["O", "4a", 0.4591, 0.0585, 0.3513], ["O", "4a", 0.4604, 0.1354, 0.6701]], "relaxed_in": "r²SCAN", "starting_structure": "a calculated one from the Materials Project"}, "ground_state": {"method": "r²SCAN", "program": "our DFT code", "energy_above_hull_meV_per_atom": 0, "magnetic_order": "none"}, "notes_on_the_results": {"notes": ["The basins leave out 9% of the cell, where the density is under 0.001 electrons per bohr³."]}, "run_times": {"this_property": ["Our DFT code, r²SCAN single point with Bader charges (34 atoms, 72 k-points): 38 s on 16 vCPUs (AMD EPYC)."]}}